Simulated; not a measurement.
{"series": "On β-ZrF₄(100) with one added ZrF₄ unit, one Zr atom takes one OH after another", "what_changes": "their number", "about": "These values are gathered from the members' own records, and the series may have further members that aren't given here. A pair of members is compared in the methods that have both. The methods disagree on it if two put it in opposite orders, each by more than any stated margin, and it's otherwise too close to tell if one is within that margin. Signs are counted likewise. A percentage is null where the mean size is within the margin. Agreement between methods doesn't show that they're right.", "quantities": [{"quantity": "the energy to take up the last ligand from its acid, in eV", "methods_and_checks": ["A model of a step in thermal atomic layer etching. Materials and reagents are varied systematically, so this pair needn't be a known or workable etch. Each value is the energy of its equation's right side less the left, so a large positive one is a very unfavourable step. What isn't in square brackets is a gas. Each gas is the one written molecule, though some would condense or form dimers, as those of Al and Ga do strongly. Plane-wave PAW DFT, with no zero-point terms. Learned potentials proposed the structures, r²SCAN+rVV10 converged them, and any other method is a single point on those. RPBE has no dispersion term, so can put a state that dispersion binds, as it does a large adsorbed molecule, far too high. This sort missed our check against the temperatures at which chlorosilanes and TiCl₄ begin to etch fluoride powders, which tests only an order. Over 17 cases, the energy of an atom's whole removal from one flat face in r²SCAN+rVV10 put 28 of 38 like pairs (74%) in the measured order, where the mark was 75% and chance gives 50%. Those cases rest on seven slabs, and no other ligand or sort of surface was tested. With two or more ligands on the atom, one search alone can miss a far lower form. "], "members": [{"member": "1", "note": "[surface] + H₂O → [Zr with 1 OH] + HF. It starts from a rebuilt surface, 0.06 eV below the prepared one in r²SCAN+rVV10, in which the Zr atom has 6 F as neighbours. HSE06-D3(BJ), rev-vdW-DF2 and above all RPBE put the prepared surface below the rebuilt one, which shifts their values wherever only one side is rebuilt. With 1 OH, 1 of the surface's own F has gone to a new site, and that state's energy includes this, on which the methods can differ much.", "r²SCAN+rVV10": 0.15, "ωB97M-V": 0.12}, {"member": "2", "note": "[Zr with 1 OH] + H₂O → [Zr with 2 OH] + HF. It starts from a rebuilt surface, 0.06 eV below the prepared one in r²SCAN+rVV10, in which the Zr atom has 6 F as neighbours. HSE06-D3(BJ), rev-vdW-DF2 and above all RPBE put the prepared surface below the rebuilt one, which shifts their values wherever only one side is rebuilt. With 1 OH, 1 of the surface's own F has gone to a new site, and that state's energy includes this, on which the methods can differ much. With 2 OH, 1 of the surface's own F has gone to a new site, and that state's energy includes this, on which the methods can differ much.", "r²SCAN+rVV10": 0.21, "HSE06-D3(BJ)": 0.15, "rev-vdW-DF2": 0.19, "RPBE": 0.28, "ωB97M-V": 0.18}, {"member": "3", "note": "[Zr with 2 OH] + H₂O → [Zr with 3 OH] + HF. It starts from a rebuilt surface, 0.06 eV below the prepared one in r²SCAN+rVV10, in which the Zr atom has 6 F as neighbours. HSE06-D3(BJ), rev-vdW-DF2 and above all RPBE put the prepared surface below the rebuilt one, which shifts their values wherever only one side is rebuilt. With 2 OH, 1 of the surface's own F has gone to a new site, and that state's energy includes this, on which the methods can differ much. With 3 OH, 1 of the surface's own F has gone to a new site, and that state's energy includes this, on which the methods can differ much.", "HSE06-D3(BJ)": 0.3, "RPBE": 0.5, "ωB97M-V": 0.35}, {"member": "4", "note": "[Zr with 3 OH] + H₂O → [Zr with 4 OH] + HF. It starts from a rebuilt surface, 0.06 eV below the prepared one in r²SCAN+rVV10, in which the Zr atom has 6 F as neighbours. HSE06-D3(BJ), rev-vdW-DF2 and above all RPBE put the prepared surface below the rebuilt one, which shifts their values wherever only one side is rebuilt. With 3 OH, 1 of the surface's own F has gone to a new site, and that state's energy includes this, on which the methods can differ much. With 4 OH, 1 of the surface's own F has gone to a new site, and that state's energy includes this, on which the methods can differ much.", "rev-vdW-DF2": 0.33, "RPBE": 0.48, "ωB97M-V": 0.32}]}, {"quantity": "the energy for the atom to leave with its ligands, in eV", "methods_and_checks": ["A model of a step in thermal atomic layer etching. Materials and reagents are varied systematically, so this pair needn't be a known or workable etch. Each value is the energy of its equation's right side less the left, so a large positive one is a very unfavourable step. What isn't in square brackets is a gas. Each gas is the one written molecule, though some would condense or form dimers, as those of Al and Ga do strongly. Plane-wave PAW DFT, with no zero-point terms. Learned potentials proposed the structures, r²SCAN+rVV10 converged them, and any other method is a single point on those. RPBE has no dispersion term, so can put a state that dispersion binds, as it does a large adsorbed molecule, far too high. This sort missed our check against the temperatures at which chlorosilanes and TiCl₄ begin to etch fluoride powders, which tests only an order. Over 17 cases, the energy of an atom's whole removal from one flat face in r²SCAN+rVV10 put 28 of 38 like pairs (74%) in the measured order, where the mark was 75% and chance gives 50%. Those cases rest on seven slabs, and no other ligand or sort of surface was tested. With two or more ligands on the atom, one search alone can miss a far lower form. "], "members": [{"member": "1", "note": "[Zr with 1 OH] → [vacancy] + ZrF₃(OH). It starts from a rebuilt surface, 0.06 eV below the prepared one in r²SCAN+rVV10, in which the Zr atom has 6 F as neighbours. HSE06-D3(BJ), rev-vdW-DF2 and above all RPBE put the prepared surface below the rebuilt one, which shifts their values wherever only one side is rebuilt. With 1 OH, 1 of the surface's own F has gone to a new site, and that state's energy includes this, on which the methods can differ much.", "r²SCAN+rVV10": 2.47, "HSE06-D3(BJ)": 1.85, "rev-vdW-DF2": 1.57, "ωB97M-V": 2.47}, {"member": "2", "note": "[Zr with 2 OH] → [vacancy] + ZrF₂(OH)₂. It starts from a rebuilt surface, 0.06 eV below the prepared one in r²SCAN+rVV10, in which the Zr atom has 6 F as neighbours. HSE06-D3(BJ), rev-vdW-DF2 and above all RPBE put the prepared surface below the rebuilt one, which shifts their values wherever only one side is rebuilt. With 2 OH, 1 of the surface's own F has gone to a new site, and that state's energy includes this, on which the methods can differ much.", "r²SCAN+rVV10": 2.83, "HSE06-D3(BJ)": 2.24, "rev-vdW-DF2": 1.93, "ωB97M-V": 2.82}, {"member": "3", "note": "[Zr with 3 OH] → [vacancy] + ZrF(OH)₃. It starts from a rebuilt surface, 0.06 eV below the prepared one in r²SCAN+rVV10, in which the Zr atom has 6 F as neighbours. HSE06-D3(BJ), rev-vdW-DF2 and above all RPBE put the prepared surface below the rebuilt one, which shifts their values wherever only one side is rebuilt. With 3 OH, 1 of the surface's own F has gone to a new site, and that state's energy includes this, on which the methods can differ much.", "r²SCAN+rVV10": 3.09, "HSE06-D3(BJ)": 2.51, "rev-vdW-DF2": 2.19, "RPBE": -0.2, "ωB97M-V": 3.06}, {"member": "4", "note": "[Zr with 4 OH] → [vacancy] + Zr(OH)₄. It starts from a rebuilt surface, 0.06 eV below the prepared one in r²SCAN+rVV10, in which the Zr atom has 6 F as neighbours. HSE06-D3(BJ), rev-vdW-DF2 and above all RPBE put the prepared surface below the rebuilt one, which shifts their values wherever only one side is rebuilt. With 4 OH, 1 of the surface's own F has gone to a new site, and that state's energy includes this, on which the methods can differ much.", "r²SCAN+rVV10": 3.42, "HSE06-D3(BJ)": 2.84, "rev-vdW-DF2": 2.51, "RPBE": 0.02, "ωB97M-V": 3.39}]}, {"quantity": "the energy of the whole removal from this site, in eV", "methods_and_checks": ["A model of a step in thermal atomic layer etching. Materials and reagents are varied systematically, so this pair needn't be a known or workable etch. Each value is the energy of its equation's right side less the left, so a large positive one is a very unfavourable step. What isn't in square brackets is a gas. Each gas is the one written molecule, though some would condense or form dimers, as those of Al and Ga do strongly. Plane-wave PAW DFT, with no zero-point terms. Learned potentials proposed the structures, r²SCAN+rVV10 converged them, and any other method is a single point on those. RPBE has no dispersion term, so can put a state that dispersion binds, as it does a large adsorbed molecule, far too high. This sort missed our check against the temperatures at which chlorosilanes and TiCl₄ begin to etch fluoride powders, which tests only an order. Over 17 cases, the energy of an atom's whole removal from one flat face in r²SCAN+rVV10 put 28 of 38 like pairs (74%) in the measured order, where the mark was 75% and chance gives 50%. Those cases rest on seven slabs, and no other ligand or sort of surface was tested. With two or more ligands on the atom, one search alone can miss a far lower form. "], "members": [{"member": "1", "note": "[surface] + H₂O → [vacancy] + ZrF₃(OH) + HF. It starts from a rebuilt surface, 0.06 eV below the prepared one in r²SCAN+rVV10, in which the Zr atom has 6 F as neighbours. HSE06-D3(BJ), rev-vdW-DF2 and above all RPBE put the prepared surface below the rebuilt one, which shifts their values wherever only one side is rebuilt.", "r²SCAN+rVV10": 2.62, "HSE06-D3(BJ)": 2.02, "rev-vdW-DF2": 1.71, "ωB97M-V": 2.59}, {"member": "2", "note": "[surface] + 2 H₂O → [vacancy] + ZrF₂(OH)₂ + 2 HF. It starts from a rebuilt surface, 0.06 eV below the prepared one in r²SCAN+rVV10, in which the Zr atom has 6 F as neighbours. HSE06-D3(BJ), rev-vdW-DF2 and above all RPBE put the prepared surface below the rebuilt one, which shifts their values wherever only one side is rebuilt.", "r²SCAN+rVV10": 3.19, "HSE06-D3(BJ)": 2.55, "rev-vdW-DF2": 2.26, "ωB97M-V": 3.12}, {"member": "3", "note": "[surface] + 3 H₂O → [vacancy] + ZrF(OH)₃ + 3 HF. It starts from a rebuilt surface, 0.06 eV below the prepared one in r²SCAN+rVV10, in which the Zr atom has 6 F as neighbours. HSE06-D3(BJ), rev-vdW-DF2 and above all RPBE put the prepared surface below the rebuilt one, which shifts their values wherever only one side is rebuilt.", "r²SCAN+rVV10": 3.81, "HSE06-D3(BJ)": 3.13, "rev-vdW-DF2": 2.86, "ωB97M-V": 3.71}, {"member": "4", "note": "[surface] + 4 H₂O → [vacancy] + Zr(OH)₄ + 4 HF. It starts from a rebuilt surface, 0.06 eV below the prepared one in r²SCAN+rVV10, in which the Zr atom has 6 F as neighbours. HSE06-D3(BJ), rev-vdW-DF2 and above all RPBE put the prepared surface below the rebuilt one, which shifts their values wherever only one side is rebuilt.", "r²SCAN+rVV10": 4.49, "HSE06-D3(BJ)": 3.77, "rev-vdW-DF2": 3.51, "ωB97M-V": 4.35}]}, {"quantity": "the energy of the whole removal from the bulk crystal, in eV", "methods_and_checks": ["A model of a step in thermal atomic layer etching. Materials and reagents are varied systematically, so this pair needn't be a known or workable etch. Each value is the energy of its equation's right side less the left, so a large positive one is a very unfavourable step. What isn't in square brackets is a gas. Each gas is the one written molecule, though some would condense or form dimers, as those of Al and Ga do strongly. Plane-wave PAW DFT, with no zero-point terms. Learned potentials proposed the structures, r²SCAN+rVV10 converged them, and any other method is a single point on those. RPBE has no dispersion term, so can put a state that dispersion binds, as it does a large adsorbed molecule, far too high. This sort missed our check against the temperatures at which chlorosilanes and TiCl₄ begin to etch fluoride powders, which tests only an order. Over 17 cases, the energy of an atom's whole removal from one flat face in r²SCAN+rVV10 put 28 of 38 like pairs (74%) in the measured order, where the mark was 75% and chance gives 50%. Those cases rest on seven slabs, and no other ligand or sort of surface was tested. With two or more ligands on the atom, one search alone can miss a far lower form. "], "members": [{"member": "1", "note": "[Zr's share of the crystal] + H₂O → ZrF₃(OH) + HF.", "r²SCAN+rVV10": 3.12, "HSE06-D3(BJ)": 2.76, "rev-vdW-DF2": 2.39, "RPBE": 0.94, "ωB97M-V": 3.1}, {"member": "2", "note": "[Zr's share of the crystal] + 2 H₂O → ZrF₂(OH)₂ + 2 HF.", "r²SCAN+rVV10": 3.69, "HSE06-D3(BJ)": 3.3, "rev-vdW-DF2": 2.94, "RPBE": 1.54, "ωB97M-V": 3.62}, {"member": "3", "note": "[Zr's share of the crystal] + 3 H₂O → ZrF(OH)₃ + 3 HF.", "r²SCAN+rVV10": 4.3, "HSE06-D3(BJ)": 3.88, "rev-vdW-DF2": 3.54, "RPBE": 2.18, "ωB97M-V": 4.21}, {"member": "4", "note": "[Zr's share of the crystal] + 4 H₂O → Zr(OH)₄ + 4 HF.", "r²SCAN+rVV10": 4.98, "HSE06-D3(BJ)": 4.52, "rev-vdW-DF2": 4.19, "RPBE": 2.87, "ωB97M-V": 4.85}], "agreement": {"margin": 0.03, "all methods but RPBE": {"on_each_member's_sign": {"agree": 4, "disagree": 0}, "on_each_pair's_order": {"agree": 6, "disagree": 0}}, "all methods": {"on_each_member's_sign": {"agree": 4, "disagree": 0}, "on_each_pair's_order": {"agree": 6, "disagree": 0}}, "HSE06-D3(BJ) against r²SCAN+rVV10": {"on_each_member's_sign": {"agree": 4, "disagree": 0}, "on_each_pair's_order": {"agree": 6, "disagree": 0}, "mean_difference": -0.408, "mean_absolute_difference_as_percent_of_the_mean_size": 10.1, "mean_absolute_difference_in_changes_between_members_as_percent_of_their_mean_size": 5.3}, "rev-vdW-DF2 against r²SCAN+rVV10": {"on_each_member's_sign": {"agree": 4, "disagree": 0}, "on_each_pair's_order": {"agree": 6, "disagree": 0}, "mean_difference": -0.757, "mean_absolute_difference_as_percent_of_the_mean_size": 18.8, "mean_absolute_difference_in_changes_between_members_as_percent_of_their_mean_size": 3.1}, "ωB97M-V against r²SCAN+rVV10": {"on_each_member's_sign": {"agree": 4, "disagree": 0}, "on_each_pair's_order": {"agree": 6, "disagree": 0}, "mean_difference": -0.0775, "mean_absolute_difference_as_percent_of_the_mean_size": 1.9, "mean_absolute_difference_in_changes_between_members_as_percent_of_their_mean_size": 5.7}, "RPBE against r²SCAN+rVV10": {"on_each_member's_sign": {"agree": 4, "disagree": 0}, "on_each_pair's_order": {"agree": 6, "disagree": 0}, "mean_difference": -2.14, "mean_absolute_difference_as_percent_of_the_mean_size": 53.2, "mean_absolute_difference_in_changes_between_members_as_percent_of_their_mean_size": 3.9}}}]}